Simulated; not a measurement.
{"material": "amorphous Hf₂Si₂O₅N₂", "defect": "holes trapped by the film itself, singly and as a closed-shell pair", "method": "These results are calculated by density functional theory, in the hybrid HSE06 unless a key names another functional. The film is modelled by 6 periodic cells, with no surface, which were chosen from 12 for a low energy, a wide gap and few dangling bonds. First the learned potential PET-MAD-S 1.6 quenched them from the melt at about 70 K/ps, with springs to keep hot anions from pairing. r²SCAN then aged each by keeping whichever of over 100 local disturbances lowered it, and r²SCAN+rVV10 relaxed it to zero stress. Plain r²SCAN then relaxed its atoms once more. Each site is one cell, with the deepest trap that was found in it at each charge. A pair can lie elsewhere than a single carrier, or switch several bonds, so U needn't be one trap's. Our plane-wave PAW DFT code relaxed each charge at fixed volume and spin, first in r²SCAN (500 eV) from distorted starts and from the neighbouring charges' structures, and then in HSE06 (450 eV) from the best of those, at Γ. Spin–orbit coupling and zero-point motion are left out. Charged cells have Kumagai and Oba's correction, and vertical levels that of Gake et al., both in our own code, with the film's dielectric constants from perturbation theory in r²SCAN, at Γ in one to three of its cells.", "known_error": "In our tests, mostly on vacancies, H and main-group guests in oxides and nitrides, a site's thermodynamic level in HSE06 moved by 0.05 eV in VASP at the same structures (root mean square), by 0.2 in a cell four times as large, and by 0.2 with 60% more starts, which moved a mean of six sites by 0.1. Most hardly moved, and a few by 1 eV or more. Those starts moved HSE06's vertical levels by 0.4 eV, and formation energies in both HSE06 and r²SCAN by 0.2, apart from two sites in Si₃N₄. Where we compared them, HSE06's gaps of such cells lay from about 1.5 eV under measured ones (SiO₂ and AlN) to about 1 over (Nb₂O₅), so whether a level near an edge is in a real film's gap isn't settled.", "check_against_measurements": "We found no measured level of an identified defect in an amorphous nitride. In HSE06, eleven vertical levels in amorphous oxides were 0.9 eV from measured absorption, photoemission and detrapping energies (root mean square), which misses our bar of 0.6, though an absorption also has the attraction that these leave out. The error in a change was 1.2 eV, against 2.1 for predicting none. HSE06's thermodynamic levels in two silicate glasses failed against redox potentials in melts: under 80% of pairs were in order, and changes were worse than predicting none. A melt compensates each charge and these cells don't, and the errors follow the defect's charge, by about 1 eV for each unit.", "definitions": "A level is the Fermi level at which two relaxed charges are equal in energy, whatever barrier lies between them. A vertical level keeps the atoms of its first charge, and has no attraction between electron and hole. Each method's edges are its own highest filled and lowest empty levels of the same cell with nothing added. They can be tail states, and they and the film's own traps can lie on the miscoordinated atoms that a fast quench leaves. U is the level at which a charge gains an electron less that at which it loses one. A carrier counts as spread if under about half of it lies in a sphere of 15 atoms' volume. So small a cell can't hold a shallow, hydrogen-like state. A state with no unpaired electron is spin-restricted. Each method has its own state of each charge, which is the lowest that it found, except that one with a spread carrier has to be 0.7 eV lower to count. Charges that weren't tried can be lower, as the film itself can trap further carriers. A bond is any contact within 0.45 Å of the covalent radii's sum that no third atom bridges at over 80°. An atom's spin or share is that in its Voronoi cell.", "charges_tried": ["+2", "+1", "0"], "site": "2 of 6", "the_host_cells_atoms_by_number_of_bonds_in_r2scan": {"Hf": {"5": 5, "6": 8, "7": 7}, "N": {"3": 13, "4": 7}, "O": {"2": 19, "3": 27, "4": 4}, "Si": {"4": 20}}, "structure_before_relaxing_made_from_the_r2scan_host": {"lattice_angstrom": [[11.455, 0.449, -0.121], [0.453, 11.034, -0.232], [-0.119, -0.224, 11.105]], "positions_angstrom": {"Hf1": [3.42, 9.98, 8.93], "Hf2": [8.61, 2.33, 2.65], "Hf3": [7.91, 3.06, 6.14], "Hf4": [0.25, 1.92, 4.17], "Hf5": [-0.2, 7.0, 1.95], "Hf6": [10.84, 3.93, 0.81], "Hf7": [9.55, 0.52, 7.88], "Hf8": [0.76, 9.98, 2.59], "Hf9": [3.11, 8.39, 0.63], "Hf10": [9.37, 10.28, 3.95], "Hf11": [5.69, 11.09, 10.83], "Hf12": [2.98, 0.39, 5.94], "Hf13": [1.41, 6.32, 4.52], "Hf14": [5.5, 1.24, 3.21], "Hf15": [6.29, 0.53, 7.94], "Hf16": [3.27, 5.1, 10.76], "Hf17": [2.29, 0.94, 0.86], "Hf18": [9.76, 4.88, 4.41], "Hf19": [0.36, 7.86, 10.0], "Hf20": [6.05, 4.34, 3.21], "N21": [8.46, 10.96, 8.68], "N22": [3.08, 7.4, 5.21], "N23": [2.16, 9.98, 4.39], "N24": [2.19, 0.65, 9.81], "N25": [6.29, 5.25, 1.44], "N26": [8.78, 5.88, 8.66], "N27": [7.44, 10.06, -0.13], "N28": [10.71, 1.06, 9.57], "N29": [4.09, 0.1, 4.29], "N30": [2.78, 10.25, 1.85], "N31": [2.93, 9.82, 6.92], "N32": [2.13, 4.4, 4.07], "N33": [8.01, 3.86, 4.06], "N34": [10.63, 3.36, 5.56], "N35": [4.58, 7.02, 0.16], "N36": [9.26, 3.08, 7.87], "N37": [-0.98, 0.41, 3.71], "N38": [7.49, 3.8, 10.07], "N39": [7.73, 6.61, -0.03], "N40": [6.3, 3.1, 7.65], "O41": [0.54, 2.04, 8.01], "O42": [11.2, 4.92, 7.79], "O43": [0.82, 2.33, 11.0], "O44": [6.53, 8.11, 1.75], "O45": [3.91, 3.89, 6.26], "O46": [6.66, 2.59, 2.12], "O47": [4.42, 1.39, 6.95], "O48": [11.1, 9.52, 8.19], "O49": [9.49, 1.88, 0.83], "O50": [5.96, 2.63, 5.14], "O51": [1.79, 2.24, 2.57], "O52": [4.78, 4.09, 9.86], "O53": [4.21, 9.72, 10.9], "O54": [8.69, 5.34, 6.08], "O55": [2.98, 4.32, 1.33], "O56": [10.85, 6.48, 3.82], "O57": [11.58, 5.56, 1.39], "O58": [7.63, 0.85, 3.7], "O59": [8.05, 1.13, 6.52], "O60": [10.55, 3.53, 2.95], "O61": [0.82, 8.05, 5.99], "O62": [8.17, 8.98, 4.8], "O63": [8.71, 8.35, 9.28], "O64": [10.08, 4.25, 10.18], "O65": [1.64, 4.99, 6.46], "O66": [6.53, 10.06, 6.5], "O67": [4.14, 8.42, 3.0], "O68": [2.09, 8.86, 9.95], "O69": [10.26, 7.17, 10.86], "O70": [8.84, 4.33, 1.4], "O71": [5.84, 1.65, 9.82], "O72": [10.96, 9.1, 3.27], "O73": [1.96, 2.2, 5.59], "O74": [1.64, 7.04, 2.75], "O75": [5.02, 5.92, 3.86], "O76": [0.81, 6.73, 8.41], "O77": [0.7, 11.24, 0.86], "O78": [10.0, 7.54, 6.67], "O79": [10.16, 10.33, -0.39], "O80": [4.31, 3.11, 3.25], "O81": [2.22, 4.58, 9.08], "O82": [7.4, 7.52, 6.89], "O83": [6.23, 10.66, 1.88], "O84": [4.2, 1.37, 1.28], "O85": [5.68, 8.14, 5.05], "O86": [5.38, 10.52, 8.83], "O87": [10.32, 10.22, 5.98], "O88": [8.74, 9.53, 2.18], "O89": [1.95, 6.81, -0.15], "O90": [0.68, 8.61, 1.0], "Si91": [4.51, 7.39, 4.28], "Si92": [2.3, 8.82, 5.71], "Si93": [6.16, 6.86, 0.78], "Si94": [6.97, 8.68, 5.82], "Si95": [10.39, 0.79, 0.0], "Si96": [8.6, 9.83, 9.92], "Si97": [8.82, 6.91, 10.03], "Si98": [7.32, 9.5, 1.47], "Si99": [8.88, 4.2, 9.13], "Si100": [0.72, 1.46, 9.56], "Si101": [10.81, 3.46, 7.26], "Si102": [5.08, 2.83, 6.51], "Si103": [8.71, 6.62, 7.13], "Si104": [3.57, 9.97, 3.29], "Si105": [2.44, 3.81, 5.62], "Si106": [7.65, 4.93, 0.45], "Si107": [1.17, 5.21, 8.08], "Si108": [10.91, 8.87, 6.72], "Si109": [6.04, 3.24, 9.4], "Si110": [2.82, 3.57, 2.73]}}, "gap_in_hse06_ev": 4.17, "gap_in_r2scan_ev": 3.25, "levels": [{"charges": "+2/+1", "above_valence_edge_in_hse06_ev": 0.88, "below_conduction_edge_in_hse06_ev": 3.3, "above_valence_edge_in_r2scan_ev": -0.02}, {"charges": "+1/0", "above_valence_edge_in_hse06_ev": 0.54, "below_conduction_edge_in_hse06_ev": 3.63, "above_valence_edge_in_r2scan_ev": 0.02}, {"charges": "+2/0", "above_valence_edge_in_hse06_ev": 0.71, "below_conduction_edge_in_hse06_ev": 3.46, "above_valence_edge_in_r2scan_ev": 0.0}], "vertical_levels": [{"from_charge": "+1", "to_charge": "0", "above_valence_edge_in_hse06_ev": 1.77, "below_conduction_edge_in_hse06_ev": 2.41}], "u_by_charge_in_hse06_ev": {"+1": -0.34}, "states_in_hse06": [{"charge": "+2", "unpaired_electrons": 0, "carriers": "bound", "lowest_of_the_charges_tried_at_fermi_levels": "below 0.71 eV", "correction_included_in_hse06_ev": 0.52, "new_bonds_between_anions": ["N35–O89 at 1.47 Å"], "trapped_pairs": [{"what": "two holes, in a new bond", "mainly_on": [{"atom": "N35", "bonds": "O at 1.47, Si at 1.80, Hf at 2.17, Hf at 2.18 Å"}, {"atom": "O89", "bonds": "N at 1.47, Hf at 2.09, Hf at 2.19 Å"}]}], "other_minima": [{"uncorrected_energy_over_this_in_hse06_ev": 0.68, "unpaired_electrons": 0}], "unpaired_electrons_tried_in_either_method": [0], "starts": {"HSE06": 2, "r²SCAN": 10}, "largest_force_ev_per_angstrom": 0.024, "relaxed_positions_of_atoms_that_moved_over_0.15_angstrom": {"Hf16": [3.42, 4.83, 10.76], "Hf19": [0.07, 8.1, 9.93], "N27": [7.4, 9.96, -0.24], "N35": [4.48, 6.85, 0.45], "O48": [11.08, 9.63, 8.07], "O50": [5.98, 2.85, 5.17], "O52": [4.83, 3.9, 9.89], "O53": [4.23, 9.55, 10.82], "O63": [8.92, 8.34, 9.26], "O68": [1.96, 8.79, 9.93], "O72": [10.93, 9.11, 3.12], "O76": [0.72, 6.72, 8.67], "O81": [2.09, 4.6, 9.29], "O89": [3.8, 7.06, -0.84], "O90": [0.9, 8.34, 0.86], "Si109": [6.15, 3.13, 9.41]}}, {"charge": "+1", "unpaired_electrons": 1, "carriers": "bound", "correction_included_in_hse06_ev": 0.14, "atoms_with_most_spin": [{"atom": "N35", "spin": 0.78, "bonds": "Si at 1.74, Hf at 2.24, Hf at 2.24 Å"}, {"atom": "N25", "spin": 0.12, "bonds": "Si at 1.72, Si at 1.73, Hf at 2.05 Å"}], "other_minima": [{"uncorrected_energy_over_this_in_hse06_ev": 0.16, "unpaired_electrons": 1}, {"uncorrected_energy_over_this_in_hse06_ev": 0.42, "unpaired_electrons": 1}], "unpaired_electrons_tried_in_either_method": [1], "starts": {"HSE06": 6, "r²SCAN": 8}, "largest_force_ev_per_angstrom": 0.022, "relaxed_positions_of_atoms_that_moved_over_0.15_angstrom": {"O53": [4.3, 9.49, 10.81], "Si93": [6.32, 6.88, 0.84]}}, {"charge": "0", "unpaired_electrons": 0, "lowest_of_the_charges_tried_at_fermi_levels": "above 0.71 eV", "unpaired_electrons_tried_in_either_method": [0], "starts": {"HSE06": 2, "r²SCAN": 3}, "largest_force_ev_per_angstrom": 0.015}]}